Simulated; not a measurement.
{"formula": "BaMnO2Se", "space_group": "Cmcm", "property": "refractive index and optical absorption", "method": {"name": "r²SCAN by independent particles, moved to HSE06's gap, without excitons, local fields, phonons or spin–orbit coupling", "program": "dft", "known_error": "We have no test on magnets, and in our tests on 54 other crystals with direct gaps over 1.2 eV, it missed the refractive index measured below the gap by 3% on average."}, "notes": ["In a magnet one shift for all transitions is crude, and those within an ion's own shell, which colour many such crystals, are missing. Its magnetic order, with its orbitals, has less symmetry than the given structure, and so adds to any difference between polarisations. Domains, or warmth, would average that part out.", "The onsets share the error of HSE06's gap. In our tests on 44 magnetic insulators of 3d metals, HSE06 missed the measured gap, mostly an edge of absorption, by 0.7 eV on average, and was usually too wide.", "The remaining notes are on the crystal's structure and ground state.", "r²SCAN can choose the wrong magnetic order, or give one to a crystal that really has none."], "caution": "Some of these results are doubtful; see the notes after them.", "structure": {"cell": {"a": 6.229, "b": 12.213, "c": 5.433}, "sites": [["Ba", "4c", 0, 0.1302, 0.25], ["Mn", "4c", 0, 0.5194, 0.25], ["O", "8e", 0.2977, 0, 0], ["Se", "4c", 0, 0.7141, 0.25]], "relaxed_in": "r²SCAN", "starting_structure": "a calculated one from the Alexandria database"}, "values": {"refractive_index_at_long_wavelengths": 2.32, "electronic_permittivity": 5.36, "refractive_index_at_589_nm": 2.55, "refractive_index_at_589_nm_by_polarisation": {"along a": 2.38, "along b": 2.65, "along c": 2.61}, "birefringence_at_long_wavelengths": 0.151, "birefringence_at_589_nm": 0.283, "abbe_number": null, "onset_of_direct_absorption_at_1_per_μm_eV": 1.39, "onset_above_band_gap_eV": 0.09, "onset_of_direct_absorption_at_10_per_μm_eV": 2.92, "direct_absorption_at_589_nm_per_μm": 4.4, "efficiency_of_an_ideal_solar_cell_0.5_μm_thick_by_direct_absorption_percent": 28.0}, "ground_state": {"method": "r²SCAN", "program": "dft", "energy_above_hull_meV_per_atom": 99, "magnetic_order": "antiferromagnetic"}, "notes_on_the_results": {"notes": ["Every transition is moved up by 0.59 eV, which makes the least direct gap 1.30 eV, as in HSE06. That is also its band gap.", "The transition across r²SCAN's least direct gap is weak: its Kane energy 2|p|²/m is 0.03 eV, as a mean over polarisations (0.10 along a, 0.00 along b and 0.00 along c). The first transition at that point whose mean Kane energy is 1 eV or more lies 2.82 eV higher.", "Some polarisation reaches 1 per μm at 1.32 eV, and at 1.68 eV all of them do, a spread of 0.37 eV. By axis, it is first reached at 1.32 eV along a, 1.61 eV along b and 1.63 eV along c. In between, the strongest absorption falls back to 1.4 per μm, at 1.56 eV.", "Up to 8 eV, the mean ε₂, smoothed by 0.1 eV, has 5 peaks, of which the lowest in energy and the most prominent are 1.5 at 2.3 eV, 5.8 at 4.3 eV, 5.0 at 5.6 eV and 6.0 at 7.1 eV.", "Light of 589 nm lies above the direct gap, so the index there is the real part of a complex one, which we haven't tested and which can change fast with the wavelength. The mean index doesn't rise from 656 nm to 486, where it is 2.51 and 2.41, so it has no Abbe number.", "Sunlight (AM1.5G) offers 35.8 mA/cm² above the band gap of 1.30 eV, of which a film 500 nm thick on a mirror, with no reflection at its front, absorbs 30.4. With only the radiative loss of a perfect absorber with that gap, a film's efficiency would be 28.0%.", "The order of its spins splits polarisations that the given structure makes alike, so the spread of the onsets is unsure, and the birefringence may owe something to that order.", "The remaining notes are on the crystal's structure and ground state.", "The crystal's relaxation moved far from the starting structure.", "Without a U, the gap in r²SCAN of a compound with moments on an open d shell can be several times too narrow."]}, "run_times": {"this_property": ["HSE06 single point with band energies (20 atoms, 24 k-points, bands at 3 k-points, spin-polarised): 64 s on 16 vCPUs (AMD EPYC).", "r²SCAN single point with independent-particle optics, 2 runs (20 atoms, 96 k-points, spin-polarised): 42 s (1 k-point for the optics, 69 empty bands) and 40 min (119 empty bands, k·p interpolation between the k-points) on 16 vCPUs (AMD EPYC).", "Together these used 11 vCPU-hours."]}}